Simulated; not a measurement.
{"formula": "Ba5Ir2O10", "space_group": "C222_1", "property": "surface energy and band edges", "of": {"face": "(0 0 1)", "termination": "half a plane of O, with Ba at 0.28 Å beneath it as cut"}, "method": {"name": "r²SCAN on a slab", "program": "dft"}, "notes": ["The cut leaves half of one plane on each side, and a face that ends in a whole plane can have very different values.", "The cut breaks 25.7 Ba–O (2.48 to 2.94 Å) bonds per nm², for the two new faces together.", "The slab is bare and stoichiometric. A learned potential (PET-OMat) chose its cut and starting positions, from which r²SCAN relaxed it.", "The values leave out spin–orbit coupling.", "The remaining notes are on the crystal's structure and ground state.", "The magnetic orders were compared without spin–orbit coupling, which is strong on Ir, and can change which is lowest.", "r²SCAN can choose the wrong magnetic order, or give one to a crystal that really has none."], "caution": "Some of these results are doubtful; see the notes after them.", "values": {"surface_energy_J_per_m2": null, "ionisation_energy_eV": null, "electron_affinity_eV": null}, "structure": {"cell": {"a": 6.002, "b": 10.365, "c": 17.827}, "sites": [["Ba", "4b", 0, 0.1655, 0.25], ["Ba", "8c", 0.0071, 0.4991, 0.3674], ["Ba", "8c", 0.0231, 0.1629, 0.0155], ["Ir", "8c", 0.0072, 0.1673, 0.6782], ["O", "4a", 0.3689, 0, 0], ["O", "4b", 0, 0.6789, 0.25], ["O", "8c", 0.0203, 0.0118, 0.6192], ["O", "8c", 0.2165, 0.2431, 0.8838], ["O", "8c", 0.2345, 0.0959, 0.7508], ["O", "8c", 0.2416, 0.2392, 0.616]], "relaxed_in": "r²SCAN", "starting_structure": "a guess, made by putting other elements into another crystal's structure, and relaxing or resizing it with learned potentials", "slab": {"atoms": 68, "thickness_A": 17.8, "surface_cell": {"a": 6.0, "b": 10.37, "gamma": 90.0}}}, "ground_state": {"method": "r²SCAN", "program": "dft", "energy_above_hull_meV_per_atom": 0, "magnetic_order": "antiferromagnetic"}, "notes_on_the_results": {"notes": ["The slab, or the cell that it's set against, may not have kept the crystal's state of spins and orbitals. More than 3.5 Å below the face, neighbouring atoms move 0.8 Å against each other as the slab relaxes, so it may no longer be a piece of this crystal. So its figures are unreliable, and none is given as a value.", "The remaining notes are on the crystal's structure and ground state.", "The crystal's relaxation began in space group Cmc2_1 with 34 atoms in the primitive cell, and didn't keep that symmetry.", "The ground state's band edges weren't searched for again with spin–orbit coupling, so its gap with that may be too wide.", "Without a U, the gap in r²SCAN of a compound with moments on an open d shell can be several times too narrow.", "By the formula's charges, its Ir has four 5d electrons, and in an octahedron spin–orbit coupling usually leaves such an ion with no moment (J = 0). So the real crystal may well have no moments on Ir, and no order of them. In our tests K₂OsBr₆ and Ba₂YIrO₆ kept their moments even with the coupling, though both are really non-magnetic (Warzanowski et al., doi:10.1103/PhysRevB.108.125120, 2023; and Hammerath et al., arXiv:1707.06027, 2017)."], "on_the_method": {"known_error": "None applies, since it gives no value."}}, "run_times": {"this_property": ["The learned potential PET-OMat, first guess at the structure, which DFT may not use (68 atoms): 12 s on 4 vCPUs (AMD EPYC).", "The learned potential PET-OMat, screening and relaxations of candidate slabs, 5 runs: from 9 s (at most 96 atoms) to 10 min (at most 200 atoms, 3 faces) on 16 vCPUs, summing to 22 min.", "r²SCAN relaxation in a fixed cell, 5 runs (spin-polarised, cell with vacuum): from 6.9 min (68 atoms, 12 k-points, 12 steps) to 13 min (136 atoms, 4 k-points, 15 steps) on 16 vCPUs (AMD EPYC), summing to 47 min.", "r²SCAN relaxation in a fixed cell, 3 runs (spin-polarised, cell with vacuum): from 8.3 min (204 atoms, 4 k-points, 7 steps) to 14 min (136 atoms, 18 k-points, 8 steps) on 32 vCPUs (AMD EPYC), summing to 35 min.", "r²SCAN single point, 12 runs (spin-polarised): from 82 s (68 atoms, 30 k-points) to 14 min (204 atoms, 6 k-points, cell with vacuum) on 16 vCPUs (AMD EPYC), summing to 70 min.", "r²SCAN single point (136 atoms, 36 k-points, spin-polarised, cell with vacuum): 25 min on 32 vCPUs (Intel Xeon).", "r²SCAN single point with band energies (136 atoms, 36 k-points, bands at 17 k-points, spin-polarised, cell with vacuum): 42 min on 32 vCPUs (Intel Xeon).", "r²SCAN single point with band energies, 4 runs (spin-polarised): from 24 s (68 atoms, 6 k-points, bands at 1 k-point) to 30 min (204 atoms, 6 k-points, bands at 12 k-points, cell with vacuum) on 16 vCPUs (AMD EPYC), summing to 62 min.", "HSE06 single point with band energies (68 atoms, 6 k-points, bands at 2 k-points, spin-polarised): 2.5 min on 32 vCPUs (AMD EPYC).", "HSE06 single point, 3 runs (spin-polarised, cell with vacuum): from 17 min (136 atoms, 2 k-points) to 32 min (68 atoms, 8 k-points) on 16 vCPUs (AMD EPYC), summing to 68 min.", "Together these used 127 vCPU-hours.", "These runs were for 4 cuts of its faces together."]}}